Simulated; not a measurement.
{"subject": "A step of wet etching: the Si–Ge bond of SiH–Ge at a corner of a ten-atom cage cut from silicon and capped with H, as on a (111) face, with Si elsewhere, attacked in water by H₂O₂, as an oxidant, with 3 further water molecules", "context": "The cluster is a free molecule that stands for one site of SiGe, with no lattice to hold it. The etchant is met in peroxide baths. Clusters and etchants are crossed systematically, so this needn't be a workable etch, and one step's rate isn't a film's etch rate.", "cluster_smiles": "[SiH2]1[SiH]2[SiH2][SiH]3[SiH2][SiH]1[SiH2][SiH:1]([SiH2]2)[GeH2:2]3", "etchant_smiles": "[OH:3][OH:4]", "numbered_atoms": "1 is the centre, 2 leaves it, and 3 or an atom like it attacks, and parts from 4. Protons on N, O, S and halogens are free to move, so the names are of the starting forms.", "total_charge": 0, "method": {"search": "A learned potential (OrbMol-v2), with a correction for the solvent that we fitted to DFT, searched at random for the complexes, intermediates and saddles, with protons passing directly or by way of the other molecules. It kept only paths on which the named etchant breaks the named bond, though a water may bind the centre too, and which leave the cluster's other bonds whole. So an attack by another of the molecules, on another bond or on a capping group may be faster. Most of that search ran on a quicker network that we taught to copy the potential, which then refined the lowest. All structures are closed shells, so no path by way of radicals, or of the solid's own electrons and holes, was searched.", "structures_and_vibrations": "B3LYP-D4 in PySCF, in a C-PCM continuum of water with SMD's radii (but at least 2 Å for metals), then converged the lowest candidates, followed each saddle downhill to both its ends by relaxations in short steps, and gave the vibrations, by differences of its forces. Its basis is def2-SVP on H to F, and def2-TZVP on heavier atoms without the main groups' f functions, with diffuse functions on N, chalcogens and halogens. Every structure, vibration and energy here is from DFT or beyond. ", "energies": "Final energies are single points by PySCF, in the def2-TZVPD basis with density fitting, in SMD's continuum of water at 25 °C, with SMD18's radii for Br and I and at least 2 Å for each metal. Elements past Kr have def2's scalar-relativistic core potentials, and there is no other relativity, no spin–orbit coupling and no counterpoise correction. The second continuum is C-PCM, with 1.2 times the van der Waals radii (1.32 Å for H, and at least 2.4 Å for metals) and no surface tensions. The values in a vacuum are on the same structures. There most ions with two or more negative charges don't bind their last electrons, which only the basis holds in.", "charges_and_bond_orders": "Charges, Wiberg's bond orders (both in intrinsic atomic orbitals) and frontier levels are ωB97M-V's in SMD. Atoms are numbered by their lines in that point's own structure, and angles are in degrees.", "free_energies": "A free energy adds to each method's energy the zero-point and thermal terms of a rigid rotor and harmonic oscillator, with Grimme's free-rotor entropy for soft modes, at 1 mol/L. Each state is the lowest arrangement that was found for it, with no symmetry number or entropy of conformers, so values are for one bond. Changes of conformer and of hydrogen bonds, the moves of protons away from an intermediate's centre or within the reactants' and products' complexes, and a metal's uptake of water are all taken to be fast.", "barriers_and_rates": "The barrier is the largest rise in free energy along the path, from the separate reactants, their complex, or any intermediate that is reached before that rise's top. B3LYP-D4, with estimated thermal terms, judges which minima off the path are so reached. But where such a minimum seemed deep enough to raise the barrier, and its way in lay within about 30 kJ/mol of that top, ωB97M-V at 25 °C settles it for all methods. Every method's barrier is along the path that is lowest by ωB97M-V, which needn't be its own lowest. Rates are Eyring's, with no tunnelling or recrossing. The continuum is that of pure water at 25 °C at every temperature, which is a rough stand-in for a hot or concentrated bath, and its own entropy is counted in the energy. Bringing molecules together costs a gas's entropy here, so a barrier from the separate reactants probably grows too fast with temperature, by roughly 15 kJ/mol in 100 K, and these rates give no reliable activation energy."}, "known_errors": "These calculations missed their check against measurements, in every method. On 31 measured rates of molecules in water, ωB97M-V's barriers are 13 kJ/mol (17%) off on average, which is over a hundredfold in rate. It orders 49 of 53 clearly different pairs of molecules' rates rightly, but its differences are about as far off as the measured ones are large. Against 19 etch rates of Si, Ge and their compounds, each taken as one site's barrier, it's 27 kJ/mol (30%) off, and orders only 16 of 21 clear pairs rightly, so it doesn't predict selectivities. Its 22 activation energies are 30 kJ/mol (51%) too low on average. No molecule tested an oxidation, fluoride's attack on Si, or any bond of Si or Ge but Si–O, and nothing tested HfO₂, ZrO₂, a low-k film or any III–V compound but AlN. For bonds of Ge, ωB97M-V rightly makes SiGe slower than Si in TMAH, but with a barrier 40 kJ/mol (46%) too high. That of Ge in H₂O₂ is 57 (83%) too high, which wrongly makes it slower than Si there, though it really etches far faster. In our oxidations by peroxides, ωB97M-V is on average 14 kJ/mol (about 12% of the barrier) above CCSD(T) at 100 highest saddles whose O–O is over 1.7 Å, by up to 49, but on average level with it at 292 shorter ones. So a barrier with a long O–O is probably too high, and its choice between two mechanisms with unlike O–O lengths is unreliable. The products' complex is the lowest oxidised form that was found, which may lie further steps beyond the last saddle. In our own tests, three new searches in place of the one, with an earlier and less thorough way of following them up, moved 102 barriers by 4 kJ/mol (6%) on average, 13 of them by over 10, and by at most 26. Converging and vibrating the structures again in a triple-zeta basis on every atom moved 21 smaller cases' barriers by 1.2 kJ/mol (1.4%) on average, and by at most 4. The forces leave out the grid's response. Adding it, on a finer grid, moved 34 structures' free energies by 0.3 kJ/mol on average (0.4% of a typical barrier), and by at most 3.", "separate_reactants": {"about": "The zero of every level is the cluster alone at 1 mol/L, and the etchant together with its waters at 1 mol/L, each in the continuum.", "cluster": {"centre": "Si8", "centre's_charge": 0.07, "centre's_neighbours": [{"atoms": "Si8–Ge10", "group": "GeH₂(Si), which leaves", "length_ang": 2.396, "bond_order": 0.99, "charge": 0.1}, {"atoms": "Si8–Si7", "group": "SiH₂(Si)", "length_ang": 2.346, "bond_order": 0.99, "charge": 0.24, "angle_from_the_leaving_atom": 109}, {"atoms": "Si8–Si9", "group": "SiH₂(Si)", "length_ang": 2.346, "bond_order": 0.99, "charge": 0.24, "angle_from_the_leaving_atom": 109}, {"atoms": "Si8–H22", "group": "H", "length_ang": 1.492, "bond_order": 0.96, "charge": -0.08, "angle_from_the_leaving_atom": 110}], "highest_filled_eV": -9.347, "lowest_empty_eV": 0.428}, "etchant_with_its_waters": {"molecules": "H₂O₂ + 3 H₂O", "highest_filled_eV": -10.452}}, "mechanism": "oxidation in several steps", "lowest_path_found": [{"point": "the reactants' complex", "molecules": "GeSi₉H₁₆ + H₂O₂ + 3 H₂O", "free_energy_at_25_C_kJ_per_mol": {"ωB97M-V": 28.9, "PBE0-D3(BJ)": 28.0, "r²SCAN-D4": 28.9, "LC-ωPBE-D3(BJ)": 27.9, "ωB97M-V in C-PCM": 37.9}, "energy_without_thermal_terms_by_ωB97M-V_kJ_per_mol": -22.4, "centre": "Si8", "centre's_charge": 0.07, "centre's_neighbours": [{"atoms": "Si8–Ge10", "group": "GeH₂(Si), which leaves", "length_ang": 2.396, "bond_order": 0.99, "charge": 0.09}, {"atoms": "Si8–Si7", "group": "SiH₂(Si)", "length_ang": 2.346, "bond_order": 0.99, "charge": 0.24, "angle_from_the_leaving_atom": 109}, {"atoms": "Si8–Si9", "group": "SiH₂(Si)", "length_ang": 2.346, "bond_order": 0.99, "charge": 0.23, "angle_from_the_leaving_atom": 109}, {"atoms": "Si8–H27", "group": "H", "length_ang": 1.489, "bond_order": 0.95, "charge": -0.09, "angle_from_the_leaving_atom": 110}]}, {"point": "saddle 1", "what": "Between the two ends of its descents, Si8–O12 forms, H34 moves from O15 to O13 and H39 moves from O12 to O15.", "unstable_mode_per_cm": "510i", "that_mode_mostly_changes": ["O15–H34", "O13–H34"], "free_energy_at_25_C_kJ_per_mol": {"ωB97M-V": 97.4, "PBE0-D3(BJ)": 91.0, "r²SCAN-D4": 79.7, "LC-ωPBE-D3(BJ)": 105.4, "ωB97M-V in C-PCM": 106.8}, "energy_without_thermal_terms_by_ωB97M-V_kJ_per_mol": 47.1, "note": "By ωB97M-V, with the thermal terms, it lies under a neighbouring minimum, and so is no barrier from that side.", "centre": "Si8", "centre's_charge": 0.37, "centre's_neighbours": [{"atoms": "Si8–Ge10", "group": "GeH₂(Si), which leaves", "length_ang": 2.569, "bond_order": 0.71, "charge": -0.11}, {"atoms": "Si8–Si7", "group": "SiH₂(Si)", "length_ang": 2.348, "bond_order": 0.96, "charge": 0.2, "angle_from_the_leaving_atom": 92}, {"atoms": "Si8–Si9", "group": "SiH₂(Si)", "length_ang": 2.358, "bond_order": 0.94, "charge": 0.2, "angle_from_the_leaving_atom": 92}, {"atoms": "Si8–O12", "group": "O(O)", "length_ang": 1.963, "bond_order": 0.33, "charge": -0.51, "hydrogen_bonds_accepted": 2, "angle_from_the_leaving_atom": 176}, {"atoms": "Si8–H27", "group": "H", "length_ang": 1.49, "bond_order": 0.91, "charge": -0.13, "angle_from_the_leaving_atom": 89}], "other_changing_bonds": [{"atoms": "O12–H39", "length_ang": 1.582, "bond_order": 0.16}, {"atoms": "O13–H34", "length_ang": 1.185, "bond_order": 0.44}, {"atoms": "O15–H34", "length_ang": 1.237, "bond_order": 0.39}]}, {"point": "intermediate 1", "what": "an adduct", "molecules": "GeSi₉H₁₇O₂⁻ + H₃O⁺ + 2 H₂O", "free_energy_at_25_C_kJ_per_mol": {"ωB97M-V": 99.7, "PBE0-D3(BJ)": 95.1, "r²SCAN-D4": 83.7, "LC-ωPBE-D3(BJ)": 109.6, "ωB97M-V in C-PCM": 109.1}, "energy_without_thermal_terms_by_ωB97M-V_kJ_per_mol": 44.5, "centre": "Si8", "centre's_charge": 0.38, "centre's_neighbours": [{"atoms": "Si8–Ge10", "group": "GeH₂(Si), which leaves", "length_ang": 2.578, "bond_order": 0.69, "charge": -0.12}, {"atoms": "Si8–Si7", "group": "SiH₂(Si)", "length_ang": 2.347, "bond_order": 0.96, "charge": 0.21, "angle_from_the_leaving_atom": 92}, {"atoms": "Si8–Si9", "group": "SiH₂(Si)", "length_ang": 2.359, "bond_order": 0.94, "charge": 0.19, "angle_from_the_leaving_atom": 91}, {"atoms": "Si8–O12", "group": "O(O)", "length_ang": 1.934, "bond_order": 0.35, "charge": -0.51, "hydrogen_bonds_accepted": 2, "angle_from_the_leaving_atom": 174}, {"atoms": "Si8–H27", "group": "H", "length_ang": 1.495, "bond_order": 0.9, "charge": -0.14, "angle_from_the_leaving_atom": 87}]}, {"point": "saddle 2", "what": "Between the two ends of its descents, Ge10–O11 forms, Si8–Ge10 breaks, O11–O12 breaks and H33 moves from O15 to O12.", "unstable_mode_per_cm": "521i", "that_mode_mostly_changes": ["O11–O12", "Ge10–O11"], "free_energy_at_25_C_kJ_per_mol": {"ωB97M-V": 139.4, "PBE0-D3(BJ)": 123.2, "r²SCAN-D4": 90.7, "LC-ωPBE-D3(BJ)": 165.8, "ωB97M-V in C-PCM": 148.2}, "energy_without_thermal_terms_by_ωB97M-V_kJ_per_mol": 88.1, "centre": "Si8", "centre's_charge": 0.48, "centre's_neighbours": [{"atoms": "Si8–Ge10", "group": "GeH₂(Si), which leaves", "length_ang": 2.521, "bond_order": 0.7, "charge": 0.04}, {"atoms": "Si8–Si7", "group": "SiH₂(Si)", "length_ang": 2.455, "bond_order": 0.8, "charge": 0.09, "angle_from_the_leaving_atom": 91}, {"atoms": "Si8–Si9", "group": "SiH₂(Si)", "length_ang": 2.352, "bond_order": 0.95, "charge": 0.18, "angle_from_the_leaving_atom": 120}, {"atoms": "Si8–O11", "group": "O(O)", "length_ang": 1.788, "bond_order": 0.48, "charge": -0.56, "hydrogen_bonds_accepted": 1, "angle_from_the_leaving_atom": 72}, {"atoms": "Si8–H27", "group": "H", "length_ang": 1.503, "bond_order": 0.88, "charge": -0.16, "angle_from_the_leaving_atom": 128}], "other_changing_bonds": [{"atoms": "Ge10–O11", "length_ang": 2.597, "bond_order": 0.17}, {"atoms": "O11–O12", "length_ang": 1.651, "bond_order": 0.78}, {"atoms": "O12–H33", "length_ang": 1.476, "bond_order": 0.21}, {"atoms": "O15–H33", "length_ang": 1.047, "bond_order": 0.62}]}, {"point": "the products' complex", "molecules": "GeSi₉H₁₆O + 4 H₂O", "free_energy_at_25_C_kJ_per_mol": {"ωB97M-V": -374.3, "PBE0-D3(BJ)": -356.4, "r²SCAN-D4": -366.9, "LC-ωPBE-D3(BJ)": -368.3, "ωB97M-V in C-PCM": -366.2}, "energy_without_thermal_terms_by_ωB97M-V_kJ_per_mol": -432.0, "centre": "Si8", "centre's_charge": 0.7, "centre's_neighbours": [{"atoms": "Si8–Ge10", "group": "GeH₂(O)(Si), which leaves", "length_ang": 3.231, "bond_order": 0, "charge": 0.66}, {"atoms": "Si8–Si7", "group": "SiH₂(Si)", "length_ang": 2.346, "bond_order": 0.96, "charge": 0.19}, {"atoms": "Si8–Si9", "group": "SiH₂(Si)", "length_ang": 2.361, "bond_order": 0.95, "charge": 0.17}, {"atoms": "Si8–O11", "group": "O(Ge)", "length_ang": 1.656, "bond_order": 0.75, "charge": -0.95, "hydrogen_bonds_accepted": 1}, {"atoms": "Si8–H27", "group": "H", "length_ang": 1.491, "bond_order": 0.91, "charge": -0.14}]}], "barrier": {"at_25_C_kJ_per_mol": {"ωB97M-V": 139.4, "PBE0-D3(BJ)": 123.2, "r²SCAN-D4": 90.7, "LC-ωPBE-D3(BJ)": 165.8, "ωB97M-V in C-PCM": 148.2}, "range_over_the_methods_kJ_per_mol": 75.1, "that_range_as_percent_of_ωB97M-V's_barrier": 54, "by_ωB97M-V_it_runs": "from the separate reactants to saddle 2", "its_parts_by_ωB97M-V_kJ_per_mol": {"energy_in_a_vacuum": 68.2, "the_continuum": 19.9, "zero_point_energy": -3.3, "thermal_enthalpy": -0.1, "minus_T_times_entropy": 54.6}, "the_same_rise_by_the_structures'_B3LYP-D4_kJ_per_mol": 133.9}, "rates": [{"celsius": 25, "barrier_by_ωB97M-V_kJ_per_mol": 139.4, "log10_of_the_rate_per_second_with_1_mol_per_L_of_etchant": {"ωB97M-V": -11.6, "PBE0-D3(BJ)": -8.8, "r²SCAN-D4": -3.1, "LC-ωPBE-D3(BJ)": -16.3, "ωB97M-V in C-PCM": -13.2}, "log10_of_the_dilute_rate_constant_from_the_separate_reactants_by_ωB97M-V_L_per_mol_s": -11.6}, {"celsius": 80, "barrier_by_ωB97M-V_kJ_per_mol": 150.0, "log10_of_the_rate_per_second_with_1_mol_per_L_of_etchant": {"ωB97M-V": -9.3, "PBE0-D3(BJ)": -6.9, "r²SCAN-D4": -2.1, "LC-ωPBE-D3(BJ)": -13.2, "ωB97M-V in C-PCM": -10.6}}], "another_path": {"mechanism": "oxidation in one step", "points": ["the reactants' complex", {"point": "saddle 3", "what": "Between the two ends of its descents, Si8–O11 forms, Ge10–O11 forms, Si8–Ge10 breaks, O11–O12 breaks, H33 moves from O14 to O13, H35 moves from O13 to O12 and H36 moves from O11 to O14.", "unstable_mode_per_cm": "424i", "that_mode_mostly_changes": ["O11–O12", "Ge10–O11"], "free_energy_at_25_C_kJ_per_mol": {"ωB97M-V": 140.1, "PBE0-D3(BJ)": 123.0, "r²SCAN-D4": 92.6, "LC-ωPBE-D3(BJ)": 162.7, "ωB97M-V in C-PCM": 152.7}, "energy_without_thermal_terms_by_ωB97M-V_kJ_per_mol": 84.4, "centre": "Si8", "centre's_charge": 0.48, "centre's_neighbours": [{"atoms": "Si8–Ge10", "group": "GeH₂(Si), which leaves", "length_ang": 2.615, "bond_order": 0.57, "charge": -0.05}, {"atoms": "Si8–Si7", "group": "SiH₂(Si)", "length_ang": 2.379, "bond_order": 0.92, "charge": 0.18, "angle_from_the_leaving_atom": 93}, {"atoms": "Si8–Si9", "group": "SiH₂(Si)", "length_ang": 2.354, "bond_order": 0.95, "charge": 0.18, "angle_from_the_leaving_atom": 102}, {"atoms": "Si8–O11", "group": "O(O)", "length_ang": 1.776, "bond_order": 0.54, "charge": -0.53, "hydrogen_bonds_accepted": 1, "angle_from_the_leaving_atom": 70}, {"atoms": "Si8–H27", "group": "H", "length_ang": 1.535, "bond_order": 0.76, "charge": -0.23, "angle_from_the_leaving_atom": 155}], "other_changing_bonds": [{"atoms": "Ge10–O11", "length_ang": 2.604, "bond_order": 0.15}, {"atoms": "O11–O12", "length_ang": 1.611, "bond_order": 0.84}, {"atoms": "O13–H33", "length_ang": 1.551, "bond_order": 0.18}, {"atoms": "O14–H33", "length_ang": 1.027, "bond_order": 0.65}]}, "the products' complex"], "barrier_at_25_C_kJ_per_mol": {"ωB97M-V": 140.1, "PBE0-D3(BJ)": 123.0, "r²SCAN-D4": 92.6, "LC-ωPBE-D3(BJ)": 162.7, "ωB97M-V in C-PCM": 152.7}}, "net_reaction": {"about": "That bond's reaction with the neutral reagent, between separate molecules in the continuum with no explicit water, each at 1 mol/L but for water, which is pure. The path's own products may differ from these, as by taking up water. Against eight measured equilibria, ωB97M-V's net reactions are 28 kJ/mol (109%) too favourable for the four in which HF replaces a borate's OH, and 6 (47%) off on average for the rest.", "smiles": "OO + [SiH2]1[SiH]2[SiH2][SiH]3[SiH2][SiH]1[SiH2][SiH]([SiH2]2)[GeH2]3 >> O + [O]1[GeH2][SiH]2[SiH2][SiH]3[SiH2][SiH]1[SiH2][SiH]([SiH2]3)[SiH2]2", "free_energy_at_25_C_kJ_per_mol": {"ωB97M-V": -392.1, "PBE0-D3(BJ)": -371.4, "r²SCAN-D4": -383.9, "LC-ωPBE-D3(BJ)": -384.3, "ωB97M-V in C-PCM": -390.8}, "energy_without_thermal_terms_by_ωB97M-V_kJ_per_mol": -405.0}, "starts_in_the_search": 8412, "series": ["MH–M′ in a ten-atom cage, as on a (111) face, in which what changes is the elements", "SiH–Ge at a corner of a ten-atom cage cut from silicon and capped with H, as on a (111) face, with Si elsewhere with each etchant"], "structures_ang": {"the separate cluster": ["Si -1.157 -1.137 -2.160", "Si 0.671 -2.024 -0.984", "Si 0.040 -2.414 1.244", "Si -0.646 -0.408 2.247", "Si -2.456 0.486 1.051", "Si -1.829 0.885 -1.177", "Si -0.043 2.409 -1.254", "Si 1.802 1.543 -0.092", "Si 2.450 -0.494 -1.059", "Ge 1.169 1.155 2.187", "H -0.777 -0.907 -3.582", "H -2.287 -2.108 -2.142", "H 1.094 -3.309 -1.613", "H 1.189 -2.989 1.999", "H -1.069 -3.408 1.279", "H -1.052 -0.662 3.660", "H -2.900 1.759 1.685", "H -3.605 -0.462 1.080", "H -2.992 1.444 -1.928", "H 0.325 2.670 -2.674", "H -0.459 3.704 -0.647", "H 2.934 2.512 -0.148", "H 3.623 -1.048 -0.326", "H 2.860 -0.278 -2.475", "H 0.742 2.484 2.850", "H 2.373 0.596 2.980"], "the reactants' complex": ["Si 3.352 1.307 -2.305", "Si 3.117 0.990 0.008", "Si 3.440 -1.281 0.512", "Si 1.860 -2.589 -0.628", "Si 2.086 -2.249 -2.939", "Si 1.758 0.019 -3.450", "Si -0.391 0.685 -2.780", "Si -0.655 0.394 -0.467", "Si 0.964 1.652 0.671", "Ge -0.335 -1.920 0.067", "O -4.708 -0.873 2.295", "O -3.486 -1.461 1.799", "O -2.629 2.442 2.618", "O -1.685 -0.075 3.341", "O -4.643 1.503 1.032", "H 4.724 0.912 -2.732", "H 3.170 2.748 -2.639", "H 4.133 1.810 0.732", "H 3.304 -1.493 1.981", "H 4.819 -1.686 0.120", "H 2.076 -4.030 -0.308", "H 1.090 -3.079 -3.672", "H 3.444 -2.669 -3.385", "H 1.909 0.226 -4.920", "H -0.600 2.117 -3.138", "H -1.415 -0.116 -3.509", "H -2.020 0.835 -0.068", "H 0.813 1.452 2.140", "H 0.778 3.103 0.391", "H -0.473 -2.143 1.589", "H -1.401 -2.786 -0.641", "H -3.896 1.911 1.540", "H -2.796 -1.030 2.364", "H -2.191 1.600 2.878", "H -1.943 2.962 2.174", "H -1.753 -0.245 4.294", "H -0.773 -0.313 3.106", "H -4.748 -0.008 1.796", "H -4.293 1.377 0.136"], "saddle 1": ["Si -2.107 -0.402 1.762", "Si -0.509 1.281 2.093", "Si -1.425 3.374 1.559", "Si -2.010 3.350 -0.708", "Si -3.766 1.811 -0.900", "Si -2.925 -0.329 -0.434", "Si -1.207 -0.846 -1.952", "Si 0.833 0.192 -1.429", "Si 1.384 0.836 0.771", "Ge -0.118 2.520 -1.951", "O 1.813 -2.394 -2.180", "O 1.687 -1.527 -1.019", "O 3.208 -3.168 1.922", "O 4.201 -1.738 0.009", "O 1.016 -3.130 0.907", "H -3.228 -0.251 2.733", "H -1.483 -1.734 2.020", "H -0.087 1.266 3.526", "H -0.403 4.426 1.835", "H -2.594 3.656 2.441", "H -2.496 4.706 -1.110", "H -4.325 1.812 -2.283", "H -4.891 2.130 0.027", "H -4.013 -1.342 -0.581", "H -1.659 -0.431 -3.313", "H -1.082 -2.338 -1.994", "H 1.815 0.375 -2.535", "H 2.204 -0.159 1.520", "H 2.202 2.080 0.691", "H -0.567 2.654 -3.447", "H 0.939 3.670 -1.820", "H 0.954 -2.857 -2.200", "H 0.333 -2.732 1.473", "H 2.100 -3.163 1.502", "H 3.234 -2.672 2.758", "H 4.743 -2.237 -0.621", "H 3.328 -1.594 -0.445", "H 3.716 -2.615 1.231", "H 1.185 -2.476 0.144"], "intermediate 1": ["Si -2.105 -0.294 1.871", "Si -0.445 1.341 2.125", "Si -1.324 3.451 1.597", "Si -1.996 3.414 -0.646", "Si -3.788 1.911 -0.768", "Si -2.971 -0.240 -0.308", "Si -1.309 -0.848 -1.857", "Si 0.767 0.158 -1.424", "Si 1.392 0.822 0.752", "Ge -0.173 2.503 -1.935", "O 1.709 -2.384 -2.229", "O 1.656 -1.520 -1.058", "O 3.115 -3.494 1.704", "O 4.085 -1.968 -0.024", "O 0.804 -3.226 0.817", "H -3.196 -0.076 2.865", "H -1.524 -1.641 2.150", "H 0.025 1.334 3.544", "H -0.268 4.481 1.817", "H -2.450 3.774 2.521", "H -2.460 4.777 -1.050", "H -4.388 1.914 -2.134", "H -4.880 2.258 0.188", "H -4.089 -1.227 -0.401", "H -1.790 -0.439 -3.209", "H -1.253 -2.339 -1.864", "H 1.693 0.350 -2.581", "H 2.207 -0.184 1.494", "H 2.245 2.041 0.634", "H -0.670 2.624 -3.418", "H 0.919 3.626 -1.869", "H 2.431 -1.989 -2.752", "H 0.192 -2.787 1.430", "H 2.096 -3.441 1.400", "H 3.617 -2.869 1.013", "H 4.465 -1.163 0.363", "H 3.218 -1.687 -0.437", "H 3.427 -4.407 1.573", "H 1.015 -2.553 0.107"], "saddle 2": ["Si 1.787 -2.208 2.633", "Si 1.207 -2.042 0.365", "Si -1.089 -2.461 0.137", "Si -2.360 -1.018 1.480", "Si -1.674 -1.245 3.708", "Si 0.573 -0.592 3.822", "Si 0.869 1.495 2.775", "Si 0.342 1.791 0.396", "Si 1.781 0.107 -0.393", "Ge -2.087 1.290 0.848", "O -0.585 2.136 -1.094", "O 0.330 2.781 -2.307", "O -1.870 0.232 -2.689", "O 1.871 -0.255 -4.777", "O -0.156 1.280 -4.269", "H 3.253 -1.974 2.777", "H 1.505 -3.578 3.149", "H 1.956 -3.070 -0.419", "H -1.489 -2.317 -1.295", "H -1.381 -3.873 0.515", "H -3.801 -1.388 1.342", "H -2.525 -0.377 4.572", "H -1.844 -2.649 4.182", "H 1.018 -0.590 5.250", "H 2.323 1.826 2.954", "H 0.149 2.496 3.627", "H 1.026 3.129 0.422", "H 3.171 0.365 0.092", "H 1.862 0.062 -1.883", "H -2.404 2.144 2.108", "H -3.223 1.621 -0.155", "H -1.707 -0.674 -2.382", "H 0.098 1.952 -3.507", "H 2.371 -0.402 -3.957", "H -1.487 0.819 -1.992", "H 0.652 0.692 -4.466", "H 2.508 0.144 -5.392", "H -0.860 0.708 -3.800", "H -0.111 3.645 -2.379"], "the products' complex": ["Si -0.269 -3.764 -0.474", "Si -1.402 -3.247 1.517", "Si -3.185 -1.837 0.936", "Si -2.360 0.183 0.081", "Si -0.833 -0.149 -1.676", "Si 0.771 -1.829 -1.302", "Si 2.432 -1.243 0.249", "Si 1.362 -0.493 2.198", "Si 0.067 -2.265 3.069", "Ge -1.279 1.341 1.878", "O 0.491 0.848 1.768", "O 1.716 2.850 0.260", "O 0.728 3.588 -3.423", "O -0.407 4.055 -0.962", "O 2.702 2.073 -2.222", "H -1.243 -4.301 -1.464", "H 0.762 -4.810 -0.229", "H -1.958 -4.495 2.118", "H -4.019 -2.521 -0.091", "H -4.046 -1.552 2.117", "H -3.481 1.041 -0.399", "H -1.628 -0.561 -2.869", "H -0.171 1.140 -2.001", "H 1.401 -2.133 -2.622", "H 3.252 -2.452 0.541", "H 3.333 -0.194 -0.304", "H 2.351 -0.106 3.245", "H -0.685 -1.849 4.285", "H 1.054 -3.306 3.479", "H -1.227 2.871 1.759", "H -1.728 0.903 3.287", "H 0.221 3.764 -2.591", "H 0.323 3.622 -0.448", "H 2.011 2.556 -2.740", "H 0.129 3.064 -3.977", "H 1.343 2.097 0.768", "H -1.190 3.511 -0.783", "H 2.556 1.136 -2.420", "H 2.106 2.463 -0.558"], "saddle 3": ["Si 2.313 1.667 2.652", "Si 2.587 0.089 0.937", "Si 1.784 -1.990 1.661", "Si -0.486 -1.789 2.195", "Si -0.663 -0.298 3.989", "Si 0.045 1.805 3.237", "Si -1.191 2.476 1.353", "Si -0.864 1.294 -0.686", "Si 1.426 0.823 -0.967", "Ge -1.764 -0.942 0.329", "O -1.974 0.505 -1.825", "O -2.281 1.325 -3.177", "O -0.382 0.275 -4.851", "O -1.153 -1.543 -3.247", "O 0.582 -3.035 -2.098", "H 2.798 2.998 2.187", "H 3.132 1.287 3.839", "H 4.040 -0.027 0.608", "H 2.563 -2.451 2.846", "H 1.982 -3.001 0.583", "H -1.010 -3.129 2.604", "H -2.076 -0.218 4.457", "H 0.167 -0.739 5.147", "H -0.120 2.813 4.327", "H -2.638 2.450 1.729", "H -0.863 3.916 1.117", "H -0.941 2.580 -1.521", "H 2.124 2.051 -1.458", "H 1.599 -0.199 -2.041", "H -3.177 -0.667 0.935", "H -1.990 -2.199 -0.563", "H 0.505 0.617 -4.658", "H -0.714 -0.954 -3.965", "H 1.378 -2.532 -1.859", "H -1.005 0.847 -4.333", "H -1.501 -0.864 -2.583", "H -0.440 -2.119 -2.781", "H 0.215 -3.335 -1.250", "H -2.006 2.215 -2.871"]}, "run_times": ["search by a learned potential (OrbMol-v2) plus a model of solvation (39 atoms): 1,006 s on 32 vCPUs (AMD EPYC).", "convergence of saddles, with the descents to their ends, by B3LYP-D4 in C-PCM water, in PySCF, 3 runs (39 atoms): 2,117 to 2,943 s each on 32 vCPUs (AMD EPYC, Intel Xeon).", "relaxation of the lowest candidates by B3LYP-D4 in C-PCM water, in PySCF, 3 runs (39 atoms): 1,437 to 1,612 s each on 32 vCPUs (AMD EPYC, Intel Xeon).", "vibrations by B3LYP-D4 in C-PCM water, in PySCF, 14 runs (26 to 39 atoms): 820 to 2,408 s each on 32 vCPUs (AMD EPYC, Intel Xeon).", "search by a learned potential (OrbMol-v2) plus a model of solvation, 4 runs (13 to 27 atoms): 41 to 413 s each on 16 vCPUs (AMD EPYC).", "relaxation of the lowest candidates by B3LYP-D4 in C-PCM water, in PySCF, 2 runs (26 to 27 atoms): 74 to 143 s each on 16 vCPUs (AMD EPYC).", "relaxation of the lowest candidates by B3LYP-D4 in C-PCM water, in PySCF, 3 runs (3 to 13 atoms): 17 to 130 s each on 4 vCPUs (AMD EPYC).", "vibrations by B3LYP-D4 in C-PCM water, in PySCF, 3 runs (3 to 13 atoms): 7 to 184 s each on 4 vCPUs (AMD EPYC, Intel Xeon).", "search by a learned potential (OrbMol-v2) plus a model of solvation, 2 runs (3 to 4 atoms): 10 to 60 s each on 4 vCPUs (AMD EPYC).", "def2-TZVPD single points in PySCF, in four functionals in SMD water, and in ωB97M-V also in C-PCM and a vacuum, 6 runs (39 atoms): 1,013 to 1,403 s each on 16 vCPUs (AMD EPYC, Intel Xeon).", "def2-TZVPD single points in PySCF, in four functionals in SMD water, and in ωB97M-V also in C-PCM and a vacuum, 2 runs (26 to 27 atoms): 373 to 641 s each on 8 vCPUs (AMD EPYC).", "def2-TZVPD single points in PySCF, in four functionals in SMD water, and in ωB97M-V also in C-PCM and a vacuum, 3 runs (3 to 13 atoms): 18 to 108 s each on 4 vCPUs (AMD EPYC, Intel Xeon)."]}